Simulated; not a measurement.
{"formula": "Ba4Ge3S9Cl2", "space_group": "P6_3", "property": "an insulator's optical gap, which is its quasiparticle gap less the exciton's binding", "method": {"name": "G₀W₀ with the Bethe–Salpeter equation, starting from the crystal as relaxed in r²SCAN+rVV10", "program": "dft", "as_run": ["Optical gap by G₀W₀ and the Bethe–Salpeter equation, in the DFT code, from r²SCAN's states on its structure from r²SCAN+rVV10. Spin–orbit coupling, phonons and the ions' screening are left out."], "by_quantity": ["optical gap: G₀W₀ and the Bethe–Salpeter equation, for the lowest exciton, which may be dark or indirect"], "in_general": "The lowest singlet exciton's binding energy is taken off G₀W₀'s gap from r²SCAN, which copper can make 1 eV too low. Spin–orbit coupling, phonons and the ions' screening are left out. The result missed 45 measured optical gaps above 3 eV by 0.4 eV on average, against HSE06's 0.8. It was 0.3 eV too high in d⁰ and f⁰ oxides under 5 eV, probably partly because our basis is incomplete, and averaged 0.3 too low above 5 eV. The DFT code calculates the quasiparticle levels and solves the equation. Our own scripts extrapolate both in k-points and basis, subtract the binding from the gap, and use the Wannier–Mott formula for an exciton that is too wide.", "caveats": ["No parameter was fitted to measurement, but r²SCAN is G₀W₀'s usual start here because it came nearest to measured gaps in tests, which may have included this crystal."]}, "notes": ["Optical gap by G₀W₀ and the Bethe–Salpeter equation, in the DFT code, from r²SCAN's states on its structure from r²SCAN+rVV10. Spin–orbit coupling, phonons and the ions' screening are left out."], "structure": {"cell": {"a": 9.787, "c": 12.058}, "sites": [["Ba", "2b", "1/3", "2/3", 0], ["Ba", "6c", 0.076, 0.3294, 0.6836], ["Ge", "6c", 0.1154, 0.4459, 0.3524], ["S", "6c", 0.0707, 0.7535, 0.9393], ["S", "6c", 0.0863, 0.4241, 0.1738], ["S", "6c", 0.1147, 0.6635, 0.4164], ["Cl", "2a", 0, 0, 0.2196], ["Cl", "2b", "1/3", "2/3", 0.7411]], "relaxed_in": "r²SCAN+rVV10", "starting_structure": "a measured one from the Crystallography Open Database"}, "values": {"optical_gap_by_G₀W₀_and_the_Bethe–Salpeter_equation_in_eV": 3.92, "energy_of_the_lowest_direct_exciton_by_G₀W₀_and_the_Bethe–Salpeter_equation_in_eV": 3.97, "excess_of_the_least_direct_gap_over_the_band_gap_by_G₀W₀_before_the_exciton_in_eV": 0.05, "binding_energy_of_the_exciton_that_the_optical_gap_counts_in_eV": 0.56, "band_gap_by_G₀W₀_before_the_exciton_in_eV": 4.48, "is_found_to_have_a_dark_or_weak_lowest_exciton_with_no_bright_line_within_0.4_eV_(counted_as_no_if_its_brightness_isn't_calculated)": false}, "notes_on_the_results": {"notes": ["Band gap by G₀W₀: 4.48 eV, indirect, from M to Γ. The least direct gap is 4.53 eV, at Γ. Other k-points, in another valley or along a flat band, lie so near an edge in energy that whether the gap is direct is too close to tell. Taken at face value, the valence band is 0.02 eV lower at H than at M.", "On r²SCAN's bands, all moved by one shift, the equation binds the lowest singlet exciton by 0.58 eV below the least direct gap, with an electronic permittivity of 3.94 in the random-phase approximation, after numerical corrections to the 0.60 and 0.58 eV that meshes of 18 and 27 k-points give. On G₀W₀'s own levels, by a run on a coarse mesh, that becomes 0.56 eV.", "The lowest singlet is weak, with an oscillator strength of about 0.02 per nm³, under the 0.1 that counts as bright. It sets the optical gap all the same, since it can still absorb a little, by itself or with a phonon. The first bright line lies about 18 meV above it.", "Optical gap: 3.92 eV, with a numerical error of about 0.06 eV. The binding energy is taken off the band gap, which lies a little under the least direct one."], "on_the_method": {"uncertainty_of_the_calculation": {"optical gap": "0.06 eV"}}}, "run_times": {"this_calculation": ["G₀W₀@r²SCAN quasiparticle energies with their ground state, 3 runs (36 atoms): from 21 s (1 k-point, 2,421 bands, 100 eV screening cutoff) to 69 s (4 k-points, 2,421 bands, 100 eV screening cutoff) on 16 vCPUs (AMD EPYC), summing to 2.4 min.", "G₀W₀@r²SCAN quasiparticle energies with their ground state, 3 runs (36 atoms): from 86 s (2×2×2 k-mesh, 2,421 bands, 100 eV screening cutoff) to 9.6 min (1 k-point, 9,672 bands, 260 eV screening cutoff) on 60 vCPUs, summing to 13 min.", "r²SCAN single point (36 atoms, 18 k-points): 22 s on 4 vCPUs (AMD EPYC).", "r²SCAN single point (36 atoms, 48 k-points): 14 s on 16 vCPUs (AMD EPYC).", "r²SCAN single point with band energies, 4 runs (36 atoms): from 33 s (48 k-points, bands at 6 k-points) to 73 s (48 k-points, bands at 53 k-points) on 16 vCPUs (AMD EPYC), summing to 3.1 min.", "r²SCAN DFPT permittivity and Born charges with their ground state (36 atoms, 18 k-points, 144-point k-mesh for the field's response in a reduced basis): 8.3 min on 16 vCPUs (AMD EPYC).", "BSE@r²SCAN singlet and triplet excitons with their ground state and RPA screening, 4 runs (36 atoms, 40 valence and 12 conduction bands, 803 empty bands in the screening, 50 eV screening cutoff): from 2.8 min (2×2×2 k-mesh) to 10 min (3×3×3 k-mesh) on 16 vCPUs, summing to 27 min.", "BSE@r²SCAN singlet and triplet excitons with their ground state and RPA screening (36 atoms, 2×2×2 k-mesh, 66 valence and 47 conduction bands, 2,621 empty bands in the screening, 110 eV screening cutoff): 12 min on 32 vCPUs (AMD EPYC).", "BSE@G₀W₀@r²SCAN singlet exciton with its quasiparticle energies and ground state (36 atoms, 18 k-points, 40 valence and 12 conduction bands, 2,271 empty bands in the screening, 100 eV screening cutoff): 78 min on 32 vCPUs (AMD EPYC).", "Together these used 72 vCPU-hours."]}}